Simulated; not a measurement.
{"formula": "BaSr2FeO5", "space_group": "Immm", "property": "relaxed structure and formation energy", "method": {"name": "r²SCAN+U (U = 2.5 eV on Fe)", "program": "dft", "known_error": "On oxides and halides with a U in our tests, it missed measured formation enthalpies by 0.03 eV per atom and volumes by 1% on average. Its competing phases and elements may have used any of our builds. Put on one zero, their energies agreed within 0.13 meV per atom in nine of ten, but about one magnetic run in fifty ended in another state."}, "notes": ["A learned potential took the relaxation's first steps, and DFT finished it. No distortion of lower symmetry was looked for, except any that an order of spins or orbitals brings, so the crystal may be unstable against one.", "The hull is built from a list of measured and predicted phases of these elements, in the same method. Most of those were relaxed by a learned potential and then loosely by DFT, which in a few left the potential's cell as it was.", "The energies of the metals with a U, and of O₂, F₂ and Cl₂, each have a shift that is fitted to measured formation enthalpies.", "The states at the Fermi level are averaged over about 0.1 eV.", "A label such as O1 counts that element's sites, in the structure's order.", "The formation energy is relative to bcc Ba, fcc Sr (ferromagnetic in r²SCAN, unlike the real metal; the moments lower that metal by about 8 meV per Sr atom), Fe's fitted energy and O₂'s fitted energy.", "Our list of phases has no other structure of this formula, so none was compared.", "r²SCAN+U can choose the wrong magnetic order, or give one to a crystal that really has none."], "caution": "Some of these results are doubtful; see the notes after them.", "values": {"formation_energy_eV_per_atom": -2.564, "energy_above_hull_meV_per_atom": 39, "band_gap_eV": 0.0, "states_at_fermi_level_per_eV_per_atom": 0.4, "unenhanced_sommerfeld_coefficient_mJ_per_K2_per_mol_of_atoms": 0.95, "density_g_per_cm3": 5.56, "volume_Å3_per_atom": 14.88, "magnetic_order": "ferromagnetic", "kind_of_order_is_decided_in_this_method": true, "net_moment_μB_per_formula_unit": 4.0, "dimensions_of_bonding": 3, "is_polar": false, "nearest_neighbours_Å": {"Fe–O": 1.92, "Sr–O": 2.47, "Ba–O": 2.89}, "neighbours": {"Ba": "10 O (8 at 2.89 and 2 at 2.97 Å)", "Sr": "7 O (1 at 2.47, 2 at 2.50 and 4 at 2.58 Å)", "Fe": "6 O (2 at 1.92 and 4 at 2.01 Å) [FeO₆ octahedron, angles 87 to 93°]", "O1": "2 Fe at 1.92 Å (180° apart), 2 Sr at 2.47 Å and 2 Ba at 2.97 Å", "O2": "1 Fe at 2.01 Å, 3 Sr (1 at 2.50 and 2 at 2.58 Å) and 2 Ba at 2.89 Å"}, "shortest_distances_of_other_pairs_Å": {"Sr–Fe": 3.13, "Ba–Fe": 3.54, "Sr–Sr": 3.66, "Ba–Ba": 3.85, "Fe–Fe": 3.85, "Ba–Sr": 3.86}, "lowest_mixture_of_other_formulas": [{"formula": "Sr2FeO4", "space_group": "I4/mmm", "share_of_atoms": 0.389, "formation_energy_eV_per_atom": -2.517, "structure_is_from": "the Materials Project"}, {"formula": "Ba2FeO4", "space_group": "I4/mmm", "share_of_atoms": 0.389, "formation_energy_eV_per_atom": -2.434, "structure_is_by_analogy": true}, {"formula": "SrO", "space_group": "Fm-3m", "share_of_atoms": 0.222, "formation_energy_eV_per_atom": -3.05, "structure_is_from": "the Materials Project"}], "energy_above_that_mixture_meV_per_atom": 39}, "structure": {"cell": {"a": 3.848, "b": 5.944, "c": 11.715}, "sites": [["Ba", "2a", 0, 0, 0], ["Sr", "4j", 0.5, 0, 0.2891], ["Fe", "2c", 0.5, 0.5, 0], ["O", "2d", 0.5, 0, 0.5], ["O", "8l", 0, 0.2322, 0.3758]], "relaxed_in": "r²SCAN+U (U = 2.5 eV on Fe)", "before_relaxation": {"source": "a calculated one from the Alexandria database", "space_group": "Immm", "cell": {"a": 3.887, "b": 6.01, "c": 11.883}, "sites": [["Ba", "2a", 0, 0, 0], ["Sr", "4j", 0.5, 0, 0.2893], ["Fe", "2c", 0.5, 0.5, 0], ["O", "2d", 0.5, 0, 0.5], ["O", "8l", 0, 0.2333, 0.3746]]}}, "notes_on_the_results": {"notes": ["Through its 10 O, Ba shares faces with 2 Ba, 4 Sr and 4 Fe, edges with 4 Sr, and corners with 2 Ba and 8 Sr. Through its 7 O, Sr shares faces with 2 Ba and 2 Fe, edges with 2 Ba and 6 Sr, and corners with 4 Ba, 1 Sr and 2 Fe. Through its 6 O, Fe shares faces with 4 Ba and 4 Sr, and corners with 4 Sr and 2 Fe (Fe–O–Fe 180°).", "The Ba₂FeO₄ in the mixture lies 25 meV per atom below a measured form, which is in space group P2_1/c (COD 4318033).", "Occupations of the d shells' natural orbitals, out of 1 for each spin, with U = 2.5 eV on Fe: Fe, majority 1.00 × 3, 0.89, 0.88 and minority 0.34, 0.29, 0.15, 0.14, 0.13.", "The electrons with a U may settle in several states, and this is the lowest that a search found in this cell.", "The crystal comes out as a metal with its U, which suits insulators: a U favours moments, and an order of charges or orbitals that would open a gap can be missed."]}, "run_times": {"relaxation_and_ground_state": ["The learned potential PET-OMat, first guess at the structure, which DFT may not use (9 atoms): 9 s on 4 vCPUs (AMD EPYC).", "r²SCAN+U single point, 9 runs: from 8 s (9 atoms, 48 k-points, spin-polarised, light settings) to 22 s (18 atoms, 64 k-points, spin-polarised, light settings) on 4 vCPUs (AMD EPYC), summing to 2.0 min.", "r²SCAN+U single point, 8 runs (spin-polarised): from 9 s (18 atoms, 64 k-points, light settings) to 93 s (36 atoms, 256 k-points) on 16 vCPUs (AMD EPYC), summing to 3.9 min.", "r²SCAN+U search for the lowest filling of the orbitals, 2 runs (9 atoms, 16 k-points, spin-polarised, light settings): 5 to 6 s each on 4 vCPUs (AMD EPYC).", "r²SCAN+U relaxation, 4 runs (spin-polarised): from 16 s (9 atoms, 320 k-points, 5 steps) to 2.9 min (36 atoms, 256 k-points, 6 steps) on 16 vCPUs (AMD EPYC), summing to 4.4 min.", "r²SCAN+U single point with band energies, 2 runs (9 atoms, 1,024 k-points, spin-polarised): 19 s (bands at 9 k-points) and 44 s (bands at 249 k-points) on 16 vCPUs (AMD EPYC).", "Together these used 2.6 vCPU-hours."]}}